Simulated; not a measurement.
{"formula": "Rb2Pu3O8(TeO3)2", "space_group": "P-1", "property": "magnetic ground state among collinear orders", "method": {"name": "r²SCAN+U (U = 1 eV on Pu)", "program": "dft", "known_error": "Our tests don't give its error for the magnetic order of a compound of Np or Pu, and it can choose the wrong order, or give one to a crystal that really has none."}, "notes": ["The moments are spins alone, and a site's is that within a sphere whose radius is about 0.4 of its atom's shortest bond.", "A label such as Pu1 counts that element's sites, in the structure's order.", "The values with spin–orbit coupling rest on a further run, with no atom moved and the spins started along c. All the others leave it out. A small change in an actinide's spin doesn't show that the coupling matters little.", "The moments on plutonium are the spins alone, without the orbital moment, which opposes the spin and is usually as large or larger. The real moments on plutonium, and their order, may be quite different, or they may vanish.", "With spin–orbit coupling a gap in r²SCAN+U is usually too narrow, so it needn't be nearer the real one than the gap without."], "caution": "Some of these results are doubtful; see the notes after them.", "values": {"magnetic_order": "ferromagnetic", "kind_of_order_is_decided_in_this_method": false, "net_moment_μB_per_formula_unit": 6.0, "magnetisation_T": 0.19, "site_moments_μB": {"Pu1": 1.71, "Pu2": 1.68, "O2": -0.11, "O4": -0.05, "O6": -0.11, "O7": -0.1}, "with_spin_orbit": {"sizes_of_spin_moments_μB": {"Pu": 1.55}, "net_spin_moment_μB_per_formula_unit": 5.6}, "without_it_on_the_same_k_points": {"sizes_of_spin_moments_μB": {"Pu": 1.69}, "net_spin_moment_μB_per_formula_unit": 6.0}, "list_of_orders": [{"order": "spins opposed in none of the Pu2–Pu2 pairs at 3.76 Å, all at 5.95 Å and none at 6.12 Å", "energy_meV_per_magnetic_atom": 0.0}, {"order": "parallel spins", "energy_meV_per_magnetic_atom": 0}, {"order": "spins opposed in none of the Pu2–Pu2 pairs at 3.76 Å, all at 5.95 Å and all at 6.12 Å", "energy_meV_per_magnetic_atom": 0.0}, {"order": "spins opposed in none of the Pu2–Pu2 pairs at 3.76 Å, none at 5.95 Å and all at 6.12 Å", "energy_meV_per_magnetic_atom": 0.1}, {"order": "spins opposed in all of the Pu2–Pu2 pairs at 3.76 Å, all at 5.95 Å and all at 6.12 Å", "energy_meV_per_magnetic_atom": 4.1}]}, "structure": {"cell": {"a": 6.969, "b": 7.066, "c": 8.281, "alpha": 105.25, "beta": 100.32, "gamma": 100.39}, "sites": [["Rb", "2i", 0.2895, 0.6163, 0.1766], ["Pu", "1a", 0, 0, 0], ["Pu", "2i", 0.3983, 0.8266, 0.7733], ["Te", "2i", 0.1468, 0.312, 0.4666], ["O", "2i", 0.0332, 0.7646, 0.7512], ["O", "2i", 0.0412, 0.2015, 0.9081], ["O", "2i", 0.2023, 0.5913, 0.4996], ["O", "2i", 0.3165, 0.987, 0.028], ["O", "2i", 0.3587, 0.2563, 0.3697], ["O", "2i", 0.3804, 0.0302, 0.6895], ["O", "2i", 0.4058, 0.6152, 0.8507]], "relaxed_in": "r²SCAN+U (U = 1 eV on Pu)", "starting_structure": "a guess, made by putting other elements into another crystal's structure, and relaxing or resizing it with learned potentials"}, "ground_state": {"method": "r²SCAN+U", "program": "dft", "energy_above_hull_meV_per_atom": 69}, "notes_on_the_results": {"notes": ["By their coarse meshes of k-points, the list's energies can be several meV off.", "The magnetic order is undecided, since the lowest states are too close to rank with confidence. One of them has opposed spins and no net moment, and the values are for another.", "This is the lowest state found from 19 collinear starts. The list's distances and energies, per Pu, are from rougher runs with fewer k-points, on the structure relaxed from parallel spins. With the full k-points, and relaxed only where that promised a gain, the best other state lies within 0.1 meV per Pu of it. In the rougher runs, an opposed order at +2.0 meV per Pu has a gap in r²SCAN+U that is 0.09 eV wider than parallel spins'. The list leaves out further states, from +2.0 up.", "The electrons with a U may settle in several states, and this is the lowest that a search found in this cell."]}}